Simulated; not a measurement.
{"material": "amorphous Si₀.₉Ba₀.₁O₁.₉ on InAlAs₂", "family": "amorphous insulators on silicon, germanium and other cubic channels", "design": {"channel": "InAlAs2", "host": "Si", "guest": "Ba", "share": 0.1, "nitrogen": 0}, "what": "one periodic stack of amorphous Si₀.₉Ba₀.₁O₁.₉ and InAlAs₂(001), with two interfaces", "formula": "Al24Ba5In24As40O113Si48", "method": "A stack is periodic, with two abrupt interfaces on InAlAs₂(001), and has no native oxide, interlayer, hydrogen or fixed charge. Both of the channel's faces end in Al and In. The insulator has just enough extra anions to take the electrons of the faces' cut bonds. The channel is an unstrained, ordered cell of eight atoms, and not a random alloy. The insulator was melted and quenched between the faces by the learned potential PET-MAD, with every mass set to 25 u, under restraints that keep the channel whole, its back bonds free of anions, the anions apart and the film unpolarised. Then r²SCAN relaxed it for up to about eight steps at one k-point, with the channel's inner planes held, and lined up the two sides by the potentials at their atoms. The insulator's edges are medians over 6 cells of the glass alone, which PET-MAD quenched and r²SCAN relaxed. They are from PBE0 with 1/ε∞ of exact exchange, in one snapshot of PET-MAD's zero-point and 300 K vibrations. The channel's edges are HSE06's at r²SCAN's lattice, with the valence edge raised as spin–orbit coupling raises r²SCAN's. The code is our DFT code, but for the channel's lattice and spin–orbit shift and the glass's ε∞, which are VASP's.", "check_against_measurements": {"summary": "This method failed its check, against internal photoemission from one group on 12 channels and photoemission from seven groups on silicon. Between channels, a change in the insulator's conduction edge over the channel's valence edge was 0.68 eV off (root mean square), where 0.5 was allowed and predicting no change gives 0.70. A change of insulator was 0.69 eV off for electrons, against 0.64, and 0.87 for holes, against 0.92. Without silica, both were about twice as far off as predicting no change. Against internal photoemission, the conduction edges of insulators other than silica lay 0.5 eV too low on silicon, on average, and 0.5 eV too high on germanium. Barriers for holes were 0.7 eV too high on average, and Al₂O₃'s and HfO₂'s on silicon 0.9 to 2.3 eV too high. Nine of the alloy channels weren't compared, SiGe among them. The channel's gap, which the barrier for electrons subtracts, is unchecked, as are the density, the permittivity and the bonds.", "properties": {}}, "caveats": ["The potential feels no long-range field, and it sets where the ions near the interface end up, and so the interface's dipole. Melting eight pairs again in r²SCAN moved their mean barriers by up to 0.7 eV, and the standard errors leave that out.", "A stack has a gap if r²SCAN gives it over 0.3 eV at its one k-point. The others are averaged in, and the mean is unsound if they are the majority.", "By our own rule, a cell is partly crystallised if its cations' strongest Bragg peak is over half a perfect crystal's. Glassy ones have 0.15 to 0.4 of it, and some lie between.", "The hybrid's gaps of these glasses can miss those of real films by about 2 eV either way. Silica's is 9.9 eV against a measured 8.9 (Afanas'ev and Stesmans, 2000)."], "this_stack": {"electron_barrier_ev": 3.406, "hole_barrier_ev": 3.511, "r2scan_gap_at_one_k_point_ev": 1.297}, "mean_of_all_stacks": {"electron_barrier_ev": 3.029, "hole_barrier_ev": 3.888, "percent_with_a_gap": 100.0}, "partly_crystallised": false, "strongest_bragg_peak_of_the_cations": 0.189, "mean_atom_of_the_channel_faces": {"bonds_to_insulator_anions": 2.312, "bonds_to_insulator_cations": 0.062, "bonds_along_the_face": 0.0, "share_with_under_four_bonds": 0.125}, "largest_force_left_ev_angstrom": 0.06, "quench_ps": 13.8, "structure_from_learned_potential": {"lattice_angstrom": [[11.771, 0.0, 0.0], [0.0, 11.771, 0.0], [0.0, 0.0, 34.764]], "sites_fractional": [["Al", 0.9774, 0.0297, 0.422], ["In", 0.2791, 0.2873, 0.411], ["Al", 0.0412, 0.4911, 0.4472], ["In", 0.2371, 0.7412, 0.4232], ["Al", 0.5089, 0.9847, 0.423], ["In", 0.7398, 0.2498, 0.4238], ["Al", 0.4703, 0.5202, 0.4339], ["In", 0.7776, 0.7818, 0.4217], ["As", 0.1113, 0.3917, 0.3807], ["As", 0.3924, 0.1184, 0.3823], ["As", 0.1008, 0.8827, 0.3849], ["As", 0.3848, 0.6338, 0.3771], ["As", 0.5962, 0.379, 0.3856], ["As", 0.8754, 0.1409, 0.3746], ["As", 0.6244, 0.8787, 0.3776], ["As", 0.8977, 0.6223, 0.3867], ["Al", 0.0054, 0.2571, 0.3379], ["In", 0.2435, 0.996, 0.3404], ["Al", 0.9957, 0.7499, 0.3406], ["In", 0.2534, 0.505, 0.3371], ["Al", 0.5048, 0.2505, 0.339], ["In", 0.754, 0.005, 0.3355], ["Al", 0.5034, 0.752, 0.3372], ["In", 0.7499, 0.5033, 0.3431], ["As", 0.1142, 0.125, 0.2963], ["As", 0.3858, 0.375, 0.2963], ["As", 0.1142, 0.625, 0.2963], ["As", 0.3858, 0.875, 0.2963], ["As", 0.6142, 0.125, 0.2963], ["As", 0.8858, 0.375, 0.2963], ["As", 0.6142, 0.625, 0.2963], ["As", 0.8858, 0.875, 0.2963], ["Al", 0.0, 0.0, 0.2539], ["In", 0.25, 0.25, 0.2539], ["Al", 0.0, 0.5, 0.2539], ["In", 0.25, 0.75, 0.2539], ["Al", 0.5, 0.0, 0.2539], ["In", 0.75, 0.25, 0.2539], ["Al", 0.5, 0.5, 0.2539], ["In", 0.75, 0.75, 0.2539], ["As", 0.1142, 0.375, 0.2116], ["As", 0.3858, 0.125, 0.2116], ["As", 0.1142, 0.875, 0.2116], ["As", 0.3858, 0.625, 0.2116], ["As", 0.6142, 0.375, 0.2116], ["As", 0.8858, 0.125, 0.2116], ["As", 0.6142, 0.875, 0.2116], ["As", 0.8858, 0.625, 0.2116], ["Al", 0.0, 0.25, 0.1693], ["In", 0.25, 0.0, 0.1693], ["Al", 0.0, 0.75, 0.1693], ["In", 0.25, 0.5, 0.1693], ["Al", 0.5, 0.25, 0.1693], ["In", 0.75, 0.0, 0.1693], ["Al", 0.5, 0.75, 0.1693], ["In", 0.75, 0.5, 0.1693], ["As", 0.1142, 0.125, 0.127], ["As", 0.3858, 0.375, 0.127], ["As", 0.1142, 0.625, 0.127], ["As", 0.3858, 0.875, 0.127], ["As", 0.6142, 0.125, 0.127], ["As", 0.8858, 0.375, 0.127], ["As", 0.6142, 0.625, 0.127], ["As", 0.8858, 0.875, 0.127], ["Al", 0.013, 0.9952, 0.0843], ["In", 0.2564, 0.239, 0.083], ["Al", 0.0016, 0.4995, 0.0865], ["In", 0.257, 0.7418, 0.0822], ["Al", 0.5047, 0.9921, 0.0874], ["In", 0.7464, 0.2582, 0.0853], ["Al", 0.4984, 0.4987, 0.0846], ["In", 0.7585, 0.7441, 0.0858], ["As", 0.114, 0.3781, 0.0454], ["As", 0.4112, 0.1166, 0.0439], ["As", 0.1423, 0.8878, 0.0396], ["As", 0.4082, 0.6301, 0.0388], ["As", 0.5964, 0.362, 0.0411], ["As", 0.9034, 0.1369, 0.047], ["As", 0.6142, 0.8614, 0.0443], ["As", 0.9009, 0.6268, 0.0424], ["Al", 0.0242, 0.2454, 0.0002], ["In", 0.3556, 0.9481, 0.9974], ["Al", 0.013, 0.7729, 0.0019], ["In", 0.2759, 0.4811, 0.0094], ["Al", 0.4782, 0.224, 0.98], ["In", 0.7278, 0.0339, 0.0225], ["Al", 0.5842, 0.7734, 0.978], ["In", 0.734, 0.5095, 0.0164], ["O", 0.3913, 0.663, 0.5731], ["O", 0.335, 0.2779, 0.621], ["O", 0.9477, 0.2984, 0.6101], ["O", 0.5703, 0.5991, 0.5307], ["Si", 0.9013, 0.635, 0.884], ["Si", 0.1494, 0.8877, 0.5058], ["O", 0.4573, 0.784, 0.516], ["Si", 0.262, 0.2275, 0.9639], ["Ba", 0.6233, 0.6341, 0.7488], ["O", 0.8266, 0.2069, 0.4723], ["O", 0.9466, 0.6645, 0.5442], ["O", 0.7867, 0.0291, 0.9616], ["O", 0.6091, 0.1337, 0.9802], ["O", 0.2955, 0.7859, 0.793], ["Si", 0.1365, 0.6488, 0.9303], ["Ba", 0.4229, 0.969, 0.7852], ["Si", 0.2152, 0.0498, 0.6808], ["O", 0.6272, 0.047, 0.9086], ["O", 0.6415, 0.1165, 0.8395], ["O", 0.5891, 0.7677, 0.5787], ["Si", 0.5169, 0.3865, 0.9046], ["Si", 0.2627, 0.6952, 0.6729], ["Si", 0.1703, 0.1094, 0.7608], ["Si", 0.4799, 0.7617, 0.4709], ["Si", 0.6319, 0.9982, 0.864], ["Si", 0.8925, 0.6535, 0.5018], ["Si", 0.351, 0.0022, 0.5458], ["Si", 0.7457, 0.0512, 0.5534], ["Si", 0.63, 0.8633, 0.6092], ["O", 0.2828, 0.1842, 0.7706], ["Si", 0.9146, 0.4032, 0.8489], ["Si", 0.816, 0.8921, 0.953], ["O", 0.4501, 0.3358, 0.5607], ["O", 0.1808, 0.4648, 0.8766], ["O", 0.9164, 0.0541, 0.7842], ["Ba", 0.423, 0.728, 0.8769], ["O", 0.7564, 0.2494, 0.6433], ["Ba", 0.1156, 0.7047, 0.8213], ["O", 0.7693, 0.4467, 0.9519], ["O", 0.9027, 0.8864, 0.6724], ["O", 0.0145, 0.8441, 0.7857], ["O", 0.142, 0.426, 0.4876], ["O", 0.7729, 0.5868, 0.5014], ["O", 0.4142, 0.6468, 0.4581], ["O", 0.182, 0.5746, 0.4443], ["O", 0.8974, 0.6655, 0.6624], ["Si", 0.5412, 0.0962, 0.4999], ["O", 0.9571, 0.368, 0.4483], ["Si", 0.048, 0.3898, 0.6091], ["Si", 0.8423, 0.3332, 0.935], ["O", 0.7516, 0.4467, 0.7523], ["Si", 0.3974, 0.3842, 0.6003], ["Si", 0.9287, 0.1425, 0.7488], ["O", 0.5787, 0.0703, 0.456], ["O", 0.8208, 0.3541, 0.8211], ["Si", 0.1681, 0.4017, 0.8356], ["O", 0.0328, 0.1477, 0.4457], ["O", 0.1359, 0.0335, 0.7982], ["O", 0.5964, 0.5026, 0.906], ["Si", 0.9558, 0.0114, 0.6701], ["O", 0.8297, 0.9766, 0.5248], ["O", 0.3505, 0.9219, 0.5835], ["O", 0.9782, 0.598, 0.4731], ["Si", 0.0101, 0.9671, 0.8022], ["Si", 0.0594, 0.7173, 0.5642], ["O", 0.2623, 0.7482, 0.7162], ["O", 0.0106, 0.6179, 0.9114], ["O", 0.6404, 0.6225, 0.9697], ["Si", 0.8784, 0.8889, 0.8689], ["O", 0.8931, 0.8946, 0.9151], ["O", 0.7473, 0.7472, 0.7091], ["O", 0.3918, 0.3855, 0.784], ["Si", 0.5032, 0.7046, 0.5505], ["O", 0.6381, 0.2889, 0.7928], ["O", 0.4503, 0.8281, 0.9668], ["O", 0.3561, 0.596, 0.67], ["O", 0.4492, 0.1924, 0.8167], ["O", 0.0374, 0.3651, 0.8323], ["O", 0.0621, 0.188, 0.7501], ["O", 0.8135, 0.1513, 0.5743], ["O", 0.7557, 0.2281, 0.9289], ["Si", 0.3797, 0.2423, 0.5361], ["Si", 0.2574, 0.5023, 0.4749], ["O", 0.514, 0.8982, 0.6334], ["Si", 0.7626, 0.338, 0.7781], ["O", 0.3602, 0.5935, 0.7573], ["O", 0.3049, 0.7895, 0.6419], ["O", 0.8936, 0.849, 0.9879], ["Si", 0.6891, 0.1151, 0.9422], ["O", 0.332, 0.3838, 0.6858], ["Si", 0.4296, 0.4804, 0.6745], ["O", 0.5389, 0.4916, 0.7005], ["O", 0.2551, 0.2845, 0.5227], ["O", 0.9354, 0.3068, 0.9668], ["O", 0.0314, 0.9435, 0.4878], ["O", 0.7515, 0.9286, 0.8583], ["O", 0.3617, 0.1326, 0.9579], ["O", 0.414, 0.5685, 0.8308], ["Si", 0.695, 0.5532, 0.9329], ["O", 0.6843, 0.9681, 0.5848], ["O", 0.9169, 0.0857, 0.6341], ["O", 0.0989, 0.3889, 0.5652], ["O", 0.2083, 0.7996, 0.478], ["O", 0.1403, 0.3617, 0.6424], ["O", 0.9155, 0.08, 0.7084], ["O", 0.3894, 0.4429, 0.9048], ["O", 0.1473, 0.1806, 0.9832], ["Si", 0.2896, 0.5799, 0.5599], ["O", 0.2142, 0.7115, 0.8998], ["O", 0.3233, 0.9998, 0.6576], ["O", 0.463, 0.9963, 0.5185], ["O", 0.5306, 0.3104, 0.9421], ["O", 0.3084, 0.5415, 0.5155], ["Si", 0.2552, 0.3031, 0.658], ["O", 0.8601, 0.7835, 0.487], ["O", 0.7833, 0.6274, 0.908], ["O", 0.6498, 0.1112, 0.527], ["O", 0.0944, 0.0004, 0.6674], ["O", 0.6198, 0.7257, 0.4689], ["O", 0.526, 0.9221, 0.8524], ["Si", 0.3753, 0.9015, 0.6291], ["Si", 0.0166, 0.6416, 0.6404], ["Si", 0.852, 0.1976, 0.6168], ["O", 0.3519, 0.4273, 0.4502], ["O", 0.4813, 0.4432, 0.6312], ["O", 0.2527, 0.2938, 0.8346], ["Si", 0.1269, 0.3336, 0.5241], ["O", 0.001, 0.5156, 0.621], ["O", 0.2213, 0.0251, 0.7277], ["Si", 0.8949, 0.919, 0.4894], ["Si", 0.9588, 0.244, 0.4687], ["O", 0.4604, 0.2101, 0.4998], ["O", 0.2096, 0.5262, 0.9454], ["O", 0.1648, 0.6302, 0.5635], ["O", 0.8613, 0.9531, 0.4449], ["Si", 0.347, 0.7337, 0.7533], ["O", 0.6945, 0.8324, 0.9509], ["O", 0.2241, 0.3034, 0.9266], ["O", 0.3421, 0.3184, 0.9893], ["O", 0.8367, 0.2413, 0.7552], ["O", 0.2098, 0.4939, 0.8037], ["O", 0.9017, 0.7535, 0.8604], ["Si", 0.8146, 0.7793, 0.6718], ["O", 0.8947, 0.3653, 0.8935], ["O", 0.5953, 0.5042, 0.4613], ["O", 0.0242, 0.2538, 0.5108], ["O", 0.5554, 0.3187, 0.866], ["O", 0.1051, 0.7056, 0.9709], ["Si", 0.3442, 0.2677, 0.8005], ["O", 0.9777, 0.961, 0.8488], ["O", 0.2991, 0.4743, 0.5889], ["O", 0.0982, 0.8338, 0.5451], ["O", 0.7258, 0.8065, 0.636], ["Si", 0.2555, 0.431, 0.9135], ["Ba", 0.739, 0.4326, 0.6729], ["Si", 0.3511, 0.5151, 0.7951], ["O", 0.0264, 0.7401, 0.6081], ["O", 0.1343, 0.6482, 0.6649], ["Si", 0.5773, 0.234, 0.8295], ["O", 0.2215, 0.1869, 0.6792], ["O", 0.2377, 0.9851, 0.5201], ["O", 0.9112, 0.5417, 0.8499], ["Si", 0.6409, 0.5975, 0.4906], ["O", 0.468, 0.7932, 0.7474], ["O", 0.3541, 0.1312, 0.5619], ["O", 0.4445, 0.8685, 0.445]]}, "structure_after_r2scan": {"lattice_angstrom": [[11.771, 0.0, 0.0], [0.0, 11.771, 0.0], [0.0, 0.0, 34.764]], "sites_fractional": [["Al", 0.9773, 0.016, 0.4288], ["In", 0.2699, 0.2755, 0.4124], ["Al", 0.0416, 0.4836, 0.4464], ["In", 0.2358, 0.7365, 0.4229], ["Al", 0.4985, 0.9744, 0.4223], ["In", 0.7473, 0.2515, 0.4218], ["Al", 0.4677, 0.5062, 0.4336], ["In", 0.7667, 0.7772, 0.4181], ["As", 0.1089, 0.3856, 0.3807], ["As", 0.3871, 0.114, 0.3821], ["As", 0.0972, 0.877, 0.3859], ["As", 0.3842, 0.6282, 0.3777], ["As", 0.5963, 0.3736, 0.3852], ["As", 0.881, 0.1303, 0.377], ["As", 0.6173, 0.8777, 0.3758], ["As", 0.8916, 0.6211, 0.3852], ["Al", 0.0014, 0.2517, 0.3383], ["In", 0.2386, 0.9919, 0.3406], ["Al", 0.9929, 0.7485, 0.3402], ["In", 0.2508, 0.5015, 0.3375], ["Al", 0.5017, 0.2472, 0.3388], ["In", 0.7535, 0.0048, 0.336], ["Al", 0.4989, 0.7477, 0.3369], ["In", 0.7467, 0.5012, 0.3425], ["As", 0.1142, 0.125, 0.2963], ["As", 0.3858, 0.375, 0.2963], ["As", 0.1142, 0.625, 0.2963], ["As", 0.3858, 0.875, 0.2963], ["As", 0.6142, 0.125, 0.2963], ["As", 0.8858, 0.375, 0.2963], ["As", 0.6142, 0.625, 0.2963], ["As", 0.8858, 0.875, 0.2963], ["Al", 0.0, 0.0, 0.2539], ["In", 0.25, 0.25, 0.2539], ["Al", 0.0, 0.5, 0.2539], ["In", 0.25, 0.75, 0.2539], ["Al", 0.5, 0.0, 0.2539], ["In", 0.75, 0.25, 0.2539], ["Al", 0.5, 0.5, 0.2539], ["In", 0.75, 0.75, 0.2539], ["As", 0.1142, 0.375, 0.2116], ["As", 0.3858, 0.125, 0.2116], ["As", 0.1142, 0.875, 0.2116], ["As", 0.3858, 0.625, 0.2116], ["As", 0.6142, 0.375, 0.2116], ["As", 0.8858, 0.125, 0.2116], ["As", 0.6142, 0.875, 0.2116], ["As", 0.8858, 0.625, 0.2116], ["Al", 0.0, 0.25, 0.1693], ["In", 0.25, 0.0, 0.1693], ["Al", 0.0, 0.75, 0.1693], ["In", 0.25, 0.5, 0.1693], ["Al", 0.5, 0.25, 0.1693], ["In", 0.75, 0.0, 0.1693], ["Al", 0.5, 0.75, 0.1693], ["In", 0.75, 0.5, 0.1693], ["As", 0.1142, 0.125, 0.127], ["As", 0.3858, 0.375, 0.127], ["As", 0.1142, 0.625, 0.127], ["As", 0.3858, 0.875, 0.127], ["As", 0.6142, 0.125, 0.127], ["As", 0.8858, 0.375, 0.127], ["As", 0.6142, 0.625, 0.127], ["As", 0.8858, 0.875, 0.127], ["Al", 0.0104, 0.9966, 0.0838], ["In", 0.2536, 0.2416, 0.0833], ["Al", 0.9989, 0.5016, 0.0861], ["In", 0.2554, 0.7432, 0.0819], ["Al", 0.5017, 0.9938, 0.0867], ["In", 0.7434, 0.2615, 0.0855], ["Al", 0.497, 0.4997, 0.0838], ["In", 0.7558, 0.7465, 0.0854], ["As", 0.1062, 0.3747, 0.0445], ["As", 0.4061, 0.1199, 0.0431], ["As", 0.1397, 0.8883, 0.0385], ["As", 0.4029, 0.6296, 0.0374], ["As", 0.5925, 0.3609, 0.0397], ["As", 0.8959, 0.1373, 0.0464], ["As", 0.6064, 0.8588, 0.0431], ["As", 0.898, 0.6297, 0.0411], ["Al", 0.0106, 0.2452, 0.9987], ["In", 0.3471, 0.9502, 0.9957], ["Al", 0.0081, 0.7745, 0.0008], ["In", 0.2678, 0.4792, 0.0091], ["Al", 0.4633, 0.2198, 0.9771], ["In", 0.7179, 0.0357, 0.0227], ["Al", 0.5771, 0.7761, 0.9758], ["In", 0.7295, 0.5117, 0.016], ["O", 0.3954, 0.6549, 0.5719], ["O", 0.3151, 0.2745, 0.6207], ["O", 0.9416, 0.2855, 0.6077], ["O", 0.5755, 0.5913, 0.53], ["Si", 0.8838, 0.6341, 0.8832], ["Si", 0.1326, 0.8842, 0.5043], ["O", 0.4638, 0.7754, 0.5141], ["Si", 0.2471, 0.2233, 0.9628], ["Ba", 0.6004, 0.6309, 0.7527], ["O", 0.8242, 0.1999, 0.4719], ["O", 0.9504, 0.6329, 0.5417], ["O", 0.7772, 0.0326, 0.9614], ["O", 0.595, 0.1334, 0.9781], ["O", 0.2709, 0.7902, 0.7906], ["Si", 0.1186, 0.644, 0.9286], ["Ba", 0.407, 0.9656, 0.7865], ["Si", 0.194, 0.0406, 0.6795], ["O", 0.6193, 0.0446, 0.9074], ["O", 0.6184, 0.1119, 0.8378], ["O", 0.5894, 0.7619, 0.5776], ["Si", 0.4973, 0.3843, 0.902], ["Si", 0.2431, 0.6873, 0.672], ["Si", 0.1554, 0.1092, 0.7585], ["Si", 0.4796, 0.7475, 0.4691], ["Si", 0.6182, 0.9948, 0.8633], ["Si", 0.8918, 0.6403, 0.4998], ["Si", 0.3293, 0.9969, 0.546], ["Si", 0.7321, 0.0428, 0.5543], ["Si", 0.6158, 0.8571, 0.6099], ["O", 0.2681, 0.1858, 0.7664], ["Si", 0.8962, 0.4048, 0.8472], ["Si", 0.8098, 0.8968, 0.9525], ["O", 0.4415, 0.3284, 0.5634], ["O", 0.1555, 0.4543, 0.8755], ["O", 0.9015, 0.0598, 0.7841], ["Ba", 0.4033, 0.7259, 0.8802], ["O", 0.7459, 0.2547, 0.6416], ["Ba", 0.0926, 0.7059, 0.8186], ["O", 0.7535, 0.4457, 0.9497], ["O", 0.8793, 0.8825, 0.6747], ["O", 0.9959, 0.8493, 0.7821], ["O", 0.1381, 0.4221, 0.4877], ["O", 0.774, 0.5706, 0.4979], ["O", 0.4121, 0.6322, 0.4586], ["O", 0.1819, 0.5689, 0.4439], ["O", 0.8789, 0.6626, 0.6608], ["Si", 0.5227, 0.0842, 0.5004], ["O", 0.9529, 0.3627, 0.4482], ["Si", 0.0333, 0.3852, 0.6089], ["Si", 0.8286, 0.3336, 0.9335], ["O", 0.7291, 0.4462, 0.7512], ["Si", 0.3839, 0.3793, 0.6018], ["Si", 0.9132, 0.1453, 0.748], ["O", 0.5603, 0.0586, 0.4568], ["O", 0.7969, 0.3603, 0.8205], ["Si", 0.146, 0.3983, 0.8334], ["O", 0.0325, 0.1441, 0.4467], ["O", 0.1209, 0.0363, 0.7965], ["O", 0.5747, 0.5012, 0.9056], ["Si", 0.9331, 0.0071, 0.6708], ["O", 0.8186, 0.9697, 0.5257], ["O", 0.3277, 0.9109, 0.5821], ["O", 0.9751, 0.5972, 0.4678], ["Si", 0.9951, 0.9701, 0.8005], ["Si", 0.0498, 0.7069, 0.5622], ["O", 0.2437, 0.7476, 0.7139], ["O", 0.9884, 0.6151, 0.9124], ["O", 0.6275, 0.6247, 0.9676], ["Si", 0.8655, 0.8906, 0.8678], ["O", 0.8821, 0.9034, 0.9135], ["O", 0.7318, 0.7315, 0.7109], ["O", 0.3723, 0.3885, 0.783], ["Si", 0.5067, 0.6963, 0.5492], ["O", 0.6214, 0.2814, 0.7904], ["O", 0.4435, 0.8312, 0.9638], ["O", 0.3312, 0.5836, 0.6705], ["O", 0.4294, 0.1934, 0.8145], ["O", 0.015, 0.364, 0.8279], ["O", 0.0474, 0.1873, 0.7469], ["O", 0.7966, 0.1479, 0.5735], ["O", 0.7429, 0.2281, 0.9269], ["Si", 0.3705, 0.236, 0.5384], ["Si", 0.2561, 0.4967, 0.4749], ["O", 0.4939, 0.8895, 0.6308], ["Si", 0.7436, 0.3382, 0.7773], ["O", 0.3367, 0.5952, 0.7565], ["O", 0.2891, 0.7752, 0.6395], ["O", 0.8915, 0.8538, 0.9861], ["Si", 0.6782, 0.1149, 0.9412], ["O", 0.3139, 0.3714, 0.6873], ["Si", 0.4086, 0.4718, 0.6771], ["O", 0.5156, 0.4879, 0.7038], ["O", 0.2472, 0.2822, 0.5252], ["O", 0.9225, 0.3084, 0.9651], ["O", 0.0172, 0.9417, 0.4829], ["O", 0.7397, 0.9301, 0.8554], ["O", 0.3459, 0.127, 0.9566], ["O", 0.396, 0.5739, 0.8293], ["Si", 0.6769, 0.5509, 0.9314], ["O", 0.6749, 0.9625, 0.5872], ["O", 0.8933, 0.0777, 0.6339], ["O", 0.0882, 0.392, 0.5654], ["O", 0.2004, 0.8009, 0.4773], ["O", 0.1241, 0.3619, 0.643], ["O", 0.8939, 0.0804, 0.7081], ["O", 0.3684, 0.4375, 0.9007], ["O", 0.1324, 0.1776, 0.9821], ["Si", 0.2882, 0.5779, 0.5599], ["O", 0.191, 0.7041, 0.8958], ["O", 0.2995, 0.9872, 0.6557], ["O", 0.4364, 0.9875, 0.5168], ["O", 0.5112, 0.3037, 0.9383], ["O", 0.3043, 0.5352, 0.5159], ["Si", 0.2362, 0.2966, 0.6581], ["O", 0.8563, 0.7732, 0.4913], ["O", 0.7616, 0.6227, 0.9041], ["O", 0.6319, 0.0922, 0.5275], ["O", 0.0713, 0.9927, 0.6673], ["O", 0.6189, 0.7101, 0.4656], ["O", 0.5136, 0.9149, 0.8528], ["Si", 0.355, 0.8902, 0.6275], ["Si", 0.9971, 0.6362, 0.6389], ["Si", 0.8379, 0.1941, 0.6159], ["O", 0.3473, 0.4177, 0.4503], ["O", 0.465, 0.4348, 0.6342], ["O", 0.229, 0.2895, 0.8307], ["Si", 0.1199, 0.3328, 0.5251], ["O", 0.9805, 0.509, 0.6204], ["O", 0.2041, 0.0207, 0.7262], ["Si", 0.8801, 0.9086, 0.4902], ["Si", 0.9558, 0.2391, 0.4694], ["O", 0.4488, 0.2026, 0.5017], ["O", 0.1921, 0.5224, 0.9428], ["O", 0.1692, 0.6413, 0.5631], ["O", 0.8457, 0.9407, 0.4454], ["Si", 0.3253, 0.7353, 0.752], ["O", 0.6905, 0.8329, 0.9498], ["O", 0.2087, 0.2967, 0.925], ["O", 0.3295, 0.3148, 0.9869], ["O", 0.8242, 0.2469, 0.7543], ["O", 0.1904, 0.4947, 0.8033], ["O", 0.8861, 0.7541, 0.8603], ["Si", 0.7957, 0.772, 0.6737], ["O", 0.8802, 0.3655, 0.8917], ["O", 0.5915, 0.4888, 0.4613], ["O", 0.0186, 0.2519, 0.5116], ["O", 0.5394, 0.3206, 0.8629], ["O", 0.0967, 0.7064, 0.9688], ["Si", 0.3252, 0.2685, 0.7979], ["O", 0.9662, 0.9593, 0.847], ["O", 0.2905, 0.4728, 0.5891], ["O", 0.066, 0.8253, 0.5401], ["O", 0.7039, 0.8005, 0.6393], ["Si", 0.2353, 0.4249, 0.9116], ["Ba", 0.7146, 0.435, 0.6738], ["Si", 0.3307, 0.5176, 0.7947], ["O", 0.0093, 0.7308, 0.6053], ["O", 0.1135, 0.644, 0.6638], ["Si", 0.5583, 0.2313, 0.8276], ["O", 0.1987, 0.1773, 0.676], ["O", 0.2123, 0.984, 0.5217], ["O", 0.8981, 0.5437, 0.8481], ["Si", 0.6413, 0.584, 0.489], ["O", 0.4476, 0.7928, 0.7465], ["O", 0.3416, 0.1237, 0.5633], ["O", 0.4399, 0.851, 0.4423]]}, "definitions": "The barrier for holes is the channel's valence edge less the insulator's, and that for electrons is the insulator's conduction edge less the channel's. By our own rule, the glass's valence edge passes over one filled level for every 20 anions, which in oxides usually puts it 0.2 to 0.7 eV under the highest, and with nitrogen can put it further. Its conduction edge passes over up to as many empty levels that are spread over fewer than ten atoms.", "run_times": ["r²SCAN and HSE06 on the channel's crystal in our DFT code (8 atoms): 322 s on 16 vCPUs (Intel Xeon).", "melt, quench and vibrations of the glass with PET-MAD, 6 runs (113 atoms): 2,093 to 2,197 s each on 4 vCPUs (AMD EPYC).", "r²SCAN relaxation of the glass in our DFT code, 6 runs (113 atoms): 228 to 357 s each on 16 vCPUs (AMD EPYC, Intel Xeon).", "levels of the glass in our DFT code, once with HSE06 and twice with dielectric-dependent PBE0, 6 runs (113 atoms): 229 to 503 s each on 16 vCPUs (AMD EPYC, Intel Xeon).", "melt and quench of the insulator on the channel with PET-MAD, 10 runs (254 atoms): 744 to 1,403 s each on 16 vCPUs (AMD EPYC, Intel Xeon).", "r²SCAN relaxation of the stack in our DFT code, 10 runs (254 atoms): 277 to 635 s each on 16 vCPUs (AMD EPYC, Intel Xeon)."]}